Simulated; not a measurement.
{"formula": "Hf3FeC", "space_group": "Cmcm", "property": "magnetocrystalline anisotropy and orbital moments", "method": {"name": "r²SCAN with spin–orbit coupling, in the projected form, by second variation, summed by tetrahedra", "program": "dft", "known_error": "On 20 ferromagnetic metals in our tests, given their measured structures and orders, it had the measured easy direction for 16 and the anisotropy constant within a factor of two for 10, but another order can reverse its sign. r²SCAN has no unique form for spins that can tilt. On 60 random magnets with small cells, in the DFT code but with smearing, older PAW data and coarser k-meshes, the spin–orbit part in its multicollinear form, which we trust less, differed from the projected form's by a median of 21%, and had the other sign for 6. In the projected form, second variation came within 10% of self-consistent runs for 56 of the 58 of those that had both."}, "notes": ["The anisotropy is for 0 K, and includes the dipolar energy. We haven't tested the orbital moments against measurements.", "An element's sites are numbered as they come in the structure.", "The remaining notes are on the crystal's structure and ground state.", "r²SCAN puts the magnetic metals Cr, Fe and Co too low in energy beside many of their compounds, so one that has been made can seem unstable, most of all where that element is among its competing phases.", "r²SCAN can give a metal moments that are too large, or that the real one lacks, and can choose the wrong order."], "caution": "Some of these results are doubtful; see the notes after them.", "structure": {"cell": {"a": 3.277, "b": 11.444, "c": 8.752}, "sites": [["Hf", "4c", 0, 0.0588, 0.25], ["Hf", "8f", 0, 0.3686, 0.0574], ["Fe", "4c", 0, 0.7422, 0.25], ["C", "4a", 0, 0, 0]], "relaxed_in": "r²SCAN", "starting_structure": "a calculated one from the Open Quantum Materials Database"}, "values": {"anisotropy_constant_MJ_per_m3": 0.56, "anisotropy_energy_meV_per_magnetic_atom": 0.29, "easy_axis": "b", "hard_axis": "a", "direction_is_clear_of_the_k_point_error": true, "orbital_moments_μB": {"spins along b": {"Hf1": -0.026, "Hf2": -0.009, "Fe": 0.04}, "spins along c": {"Hf1": -0.022, "Hf2": -0.003, "Fe": 0.048}}}, "ground_state": {"method": "r²SCAN", "program": "dft", "energy_above_hull_meV_per_atom": 112, "magnetic_order": "antiferromagnetic"}, "notes_on_the_results": {"notes": ["In the calculated order, spins are parallel out to 3.28 Å, and opposed in all of the Fe–Fe pairs at 4.68 Å and in none at 5.95 Å. The real crystal's pattern can be another.", "Spin–orbit coupling is added to the collinear state by second variation. In r²SCAN the spin moments within atomic spheres are Hf1 ±0.12, Hf2 ±0.03, Fe ±2.38 μB.", "The easiest direction is b. Spins along c cost 0.286 meV per magnetic atom more, and along a, the hardest, 1.140. The barrier between the first two is K = 0.56 MJ/m³, to within about 0.23 from the k-points and how they are summed.", "In meV per magnetic atom, the energy along c less that along b is made of +0.042 from spin–orbit coupling in second variation with smearing, +0.240 from removing the smearing and +0.004 from the dipolar fields between the atoms (without a sample's shape). Half the change in each element's spin–orbit energy is Hf +0.491, Fe −0.389, C +0.001. That splits what two elements cause together equally between them, and would add up to the first part if second order were exact. The shares leave out what removing the smearing adds, so they are at best a rough guide to which element causes the anisotropy.", "Orbital moments are means over a site's atoms, projected on orthogonalised (Löwdin) atomic orbitals, in second variation, and positive where parallel to the atom's spin.", "The elements' parts nearly cancel, so second variation may be far off a self-consistent result.", "The dipolar part is summed over the spin density of the run without spin–orbit coupling. It leaves out each atom's field on itself, taking an atom to be all the points that lie nearest to it. With touching spheres as the atoms, it would be +0.003 meV per magnetic atom, in place of +0.004.", "In its projected form, r²SCAN sees the spin density only along the direction that is being tested, so a tilt of the spins away from that direction has no exchange field.", "The finest k-mesh has 8,748 points. The directions' energies are summed on it by tetrahedra, which have no smearing but converge more slowly with the k-mesh. The density, the spin and orbital moments and the elements' shares have a Gaussian smearing of 0.1 eV. The PAW data and the cutoff, of 561 eV, are the defaults of the DFT code."]}, "run_times": {"this_property": ["r²SCAN single point (10 atoms, 324 k-points, spin-polarised): 44 s on 8 vCPUs (Intel Xeon).", "NumPy and SciPy, dipolar sum over the spin density: 4 s on 8 vCPUs (Intel Xeon).", "r²SCAN single point with force-theorem magnetic anisotropy, continued from the converged state, 2 runs (10 atoms, 324 k-points, spin-polarised): 7.0 min (2,592-point k-mesh for the non-self-consistent bands) and 19 min (8,748-point k-mesh for the non-self-consistent bands) on 8 vCPUs (Intel Xeon).", "Together these used 3.5 vCPU-hours."]}}